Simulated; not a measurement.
{"formula": "KSr2AcTe4", "space_group": "P2/m", "property": "effective masses", "method": {"name": "r²SCAN+rVV10 without spin–orbit coupling or phonons, as the bare bands' conductivity masses, averaged over each edge's carriers at 300 K", "program": "The DFT code and BoltzTraP2 26.3.1", "known_error": "In our tests against HSE06 with spin–orbit coupling, r²SCAN's mean masses were 8% off for the electrons of 12 semiconductors and 13% off for the holes of nine, which were mostly too light."}, "notes": ["A carrier's mass is the harmonic mean over directions.", "The distance to the next band is the least at one k-point, among the states within 0.1 eV of the edge.", "Spin–orbit coupling on its heavy atoms can change the masses markedly.", "The remaining notes are on the crystal's structure and ground state.", "The gap in r²SCAN+rVV10 is typically 20 to 30% too narrow, by our tests.", "With spin–orbit coupling a gap in r²SCAN+rVV10 is usually too narrow, so it needn't be nearer the real one than the gap without."], "structure": {"cell": {"a": 8.21, "b": 4.773, "c": 8.248, "beta": 108.78}, "sites": [["K", "1a", 0, 0, 0], ["Sr", "1e", 0.5, 0.5, 0], ["Sr", "1g", 0.5, 0, 0.5], ["Ac", "1f", 0, 0.5, 0.5], ["Te", "2m", 0.2512, 0, 0.7448], ["Te", "2n", 0.2584, 0.5, 0.2625]], "relaxed_in": "r²SCAN+rVV10", "starting_structure": "a calculated one from the Alexandria database"}, "values": {"electron_mass_mₑ": 0.43, "electron_masses_by_direction_mₑ": {"along b": 0.29, "along [101]": 0.31, "along [10−1]": 3.5}, "electron_density_of_states_mass_mₑ": 0.64, "effective_density_of_conduction_states_at_300_K_per_cm3": 1.3e+19, "conduction_bottom_at": "Γ", "distance_to_the_next_conduction_band_eV": 1.62, "hole_mass_mₑ": 0.87, "hole_masses_by_direction_mₑ": {"along [101]": 0.71, "along b": 0.79, "along [10−1]": 1.3}, "hole_density_of_states_mass_mₑ": 1.2, "effective_density_of_valence_states_at_300_K_per_cm3": 3.1e+19, "valence_top_at": "Γ", "distance_to_the_next_valence_band_eV": 0.0}, "ground_state": {"method": "r²SCAN+rVV10", "program": "dft", "energy_above_hull_meV_per_atom": 34, "magnetic_order": "none"}, "run_times": {"this_property": ["r²SCAN+rVV10 single point with band energies (8 atoms, 32 k-points, bands at 52 k-points): 62 s on 4 vCPUs (Intel Xeon).", "r²SCAN+rVV10 single point with band energies, 5 runs (8 atoms, 32 k-points): from 35 s (bands at 228 k-points) to 46 s (bands at 320 k-points) on 16 vCPUs (Intel Xeon), summing to 3.3 min.", "BoltzTraP2, band interpolation and Boltzmann transport (8 atoms, 5 bands, 765 irreducible k-points): 21 s on 4 vCPUs (Intel Xeon).", "Together these used 58 vCPU-minutes."]}}